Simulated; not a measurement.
{"formula": "TbTmMgS4", "space_group": "Imma", "property": "band gap", "method": {"name": "HSE06, without phonons or spin–orbit coupling", "program": "our DFT code", "known_error": "In our tests on six semiconductors with 4f electrons in the core, HSE06's gap was narrower than the measured one, mostly an edge of absorption, by 0.35 eV on average and by up to 0.6."}, "notes": ["Real 4f levels can lie within the gap, and absorb light below it.", "The remaining notes are on the crystal's structure and ground state.", "Tb and Tm are calculated as trivalent, with their 4f electrons held in the core, so those moments and levels are left out. Their PAW files are pslibrary's, regenerated with an added f projector that was set by agreement with VASP.", "Tm's empty 4f level may really lie below the conduction band, and narrow the gap."], "structure": {"cell": {"a": 7.82, "b": 7.862, "c": 11.091}, "sites": [["Tb", "4a", 0, 0, 0], ["Tm", "4c", 0.25, 0.25, 0.25], ["Mg", "4e", 0, 0.25, 0.6251], ["S", "8h", 0, 0.0125, 0.2473], ["S", "8i", 0.2434, 0.25, 0.007]], "relaxed_in": "r²SCAN", "starting_structure": "a calculated one from the Alexandria database"}, "values": {"band_gap_eV": 2.75, "gap_type": "direct", "valence_top_at": "Γ", "conduction_bottom_at": "Γ", "least_direct_gap_eV": 2.75}, "ground_state": {"method": "r²SCAN", "program": "our DFT code", "energy_above_hull_meV_per_atom": 11, "band_gap_eV": 2.26, "magnetic_order_without_4f_moments": "none"}, "run_times": {"this_property": ["Our DFT code, HSE06 single point with band energies (14 atoms, 3×3×3 k-mesh, bands at 4 k-points): 93 s on 16 vCPUs (AMD EPYC)."]}}